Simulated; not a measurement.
{"formula": "Sr2IrAgN", "space_group": "P4/mmm", "property": "plasma frequency and Fermi velocity", "method": {"name": "r²SCAN", "program": "The DFT code and BoltzTraP2 26.3.1", "known_error": "In our tests on 28 metals, its plasma frequencies missed the measured ones by 13% in the median and were mostly too high, most of all in the magnets Fe and FeSn, at 1.7 and 2.6 times the measured."}, "notes": ["BoltzTraP2 interpolated the bands from 180 irreducible k-points. The sums over the Fermi surface are at 300 K, without spin–orbit coupling. The plasma frequency is Drude's, unscreened. All electrons are taken to have one mean free path λ, which isn't calculated. Correlations that make electrons heavier are left out."], "values": {"plasma_frequency_eV": 4.74, "rms_fermi_velocity_1e5_m_per_s": 7.23, "resistivity_times_mean_free_path_1e-16_ohm_m2": 16.6, "lowest_plasma_frequency_eV": 3.24, "highest_plasma_frequency_eV": 6.82, "resistivity_times_mean_free_path_along_best_axis_1e-16_ohm_m2": 8.88, "resistivity_times_mean_free_path_along_worst_axis_1e-16_ohm_m2": 29.2}, "structure": {"cell": {"a": 5.441, "c": 3.77}, "sites": [["Sr", "2e", 0, 0.5, 0.5], ["Ir", "1a", 0, 0, 0], ["Ag", "1c", 0.5, 0.5, 0], ["N", "1b", 0, 0, 0.5]], "relaxed_in": "r²SCAN", "starting_structure": "a calculated one from the Open Quantum Materials Database"}, "ground_state": {"method": "r²SCAN", "program": "dft", "energy_above_hull_meV_per_atom": 0, "magnetic_order": "none"}, "notes_on_the_results": {"notes": ["The plasma frequency is 3.24 eV in the ab plane and 6.82 along c, with a root mean square of 4.74. On their own k-mesh, these sums have 0.37 states per eV and atom at the Fermi level.", "The resistivity times λ is 29.2 × 10⁻¹⁶ Ω m² in the ab plane and 8.88 along c, with a harmonic mean of 16.6."]}, "run_times": {"this_property": ["r²SCAN single point with band energies, 3 runs (5 atoms, 384 k-points): from 11 s (bands at 180 k-points) to 21 s (bands at 320 k-points) on 4 vCPUs (AMD EPYC), summing to 44 s.", "BoltzTraP2, band interpolation and Boltzmann transport, 2 runs (5 atoms, 4 bands): 7 s (80 irreducible k-points) and 8 s (180 irreducible k-points) on 4 vCPUs (AMD EPYC).", "Together these used 3.9 vCPU-minutes."]}}